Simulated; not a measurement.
{"formula": "C6H12K2MnN8O16", "space_group": "P-1", "property": "magnetic ordering temperature, exchange couplings and magnons", "method": {"name": "r²SCAN+U+rVV10 (U = 1.7 eV on Mn) fit to collinear orders' energies, with a classical Monte Carlo", "program": "The DFT code and UppASD 6.0.2", "known_error": "On oxides and fluorides with a U it was mostly too low, and came within a quarter of the measured ordering temperature for 7 of 9 in our first test but only 1 of 11 in a second, where it gave 0.1 to 2 times the measured one, and it was far too high for a ferromagnetic iodide."}, "notes": ["These values belong to the calculated collinear order, which may well not be the real one, and another order would have others.", "The couplings are from the energies of collinear orders, with the relaxed crystal held. 12 runs were made, in cells of up to 90 atoms. The k-meshes have 12 to 18 points.", "The Curie–Weiss temperature is much rougher than an ordering temperature, and can have the wrong sign where couplings compete.", "With the same couplings, quantum spins S would have mean-field and Curie–Weiss temperatures (S + 1)/S times as large as these classical ones.", "With a U the couplings and magnons may still be too strong. Classical spins order too low, which can hide that in the temperature.", "The remaining notes are on the crystal's structure and ground state.", "In our tests on oxides of divalent Mn or Ni, the gap in r²SCAN with a U was mostly too narrow, by up to 1.8 eV.", "r²SCAN+U+rVV10 can choose the wrong magnetic order, or give one to a crystal that really has none."], "caution": "Some of these results are doubtful; see the notes after them.", "structure": {"cell": {"a": 7.233, "b": 8.001, "c": 8.282, "alpha": 85.65, "beta": 79.15, "gamma": 78.51}, "sites": [["K", "2i", 0.0307, 0.2472, 0.4701], ["Mn", "1a", 0, 0, 0], ["C", "2i", 0.1901, 0.5818, 0.0248], ["C", "2i", 0.2874, 0.6847, 0.9], ["C", "2i", 0.4127, 0.5522, 0.8051], ["O", "2i", -0.0036, 0.2081, 0.8141], ["O", "2i", 0.0036, 0.4724, 0.7361], ["O", "2i", 0.1507, 0.1215, 0.1432], ["O", "2i", 0.2416, 0.9398, 0.5316], ["O", "2i", 0.2648, 0.8462, 0.8814], ["O", "2i", 0.3407, 0.5625, 0.3922], ["O", "2i", 0.412, 0.2859, 0.3716], ["O", "2i", 0.4658, 0.934, 0.2252], ["N", "2i", 0.0586, 0.6333, 0.1619], ["N", "2i", 0.2544, 0.412, 0.0002], ["N", "2i", 0.3873, 0.3953, 0.8686], ["N", "2i", 0.4399, 0.4321, 0.3273], ["H", "2i", 0.1889, 0.231, 0.0965], ["H", "2i", 0.27, 0.0454, 0.1669], ["H", "2i", 0.3034, 0.9021, 0.6252], ["H", "2i", 0.3446, 0.9262, 0.4356], ["H", "2i", 0.4371, -0.0039, 0.81], ["H", "2i", 0.5204, 0.8151, 0.1926]], "relaxed_in": "r²SCAN+U+rVV10 (U = 1.7 eV on Mn)", "starting_structure": "a measured one from the Crystallography Open Database"}, "values": {"curie_temperature_K": null}, "ground_state": {"method": "r²SCAN+U+rVV10", "program": "dft", "energy_above_hull_meV_per_atom": 414, "magnetic_order": "ferromagnetic", "kind_of_order_is_decided_in_this_method": false}, "notes_on_the_results": {"notes": ["The fit is too poor for any of the figures below to be given as a value. Such a misfit comes from couplings of more than two spins, from orbitals that are filled differently in different orders, or from longer couplings than could be fitted.", "They are fitted to E = −Σ J e·e over pairs of unit vectors, so a positive J favours parallel spins. There are 3 couplings, out to 8.3 Å, which take in those of longer bonds. Of the couplings, 1 is too small to tell from none, and taken as none. The fit misses the energies by 0.00 meV per spin, where those energies span 0.05 meV per spin. The spins are Mn 5.0 μB, by the orders' net moments.", "The chief couplings in meV, each with the first atom's number of such neighbours: Mn–Mn −0.01 (2 at 7.23 Å), −0.02 (2 at 8.00 Å).", "All of one atom's couplings add up to: Mn −0.04 meV.", "Cooled in UppASD, the model ends in a spiral or canted state, 0.04 meV per spin below this order. In that state the Mn–Mn pairs at 7.23 Å that are parallel in this order have a mean cosine of −1.00, and the Mn–Mn pairs at 8.00 Å that are parallel in this order have a mean cosine of −1.00.", "In a classical Monte Carlo (UppASD) the cooled state orders at 0.07 K, against 0.17 K in mean field. That state isn't the collinear order that was calculated. In one direction its order has next to no stiffness, since its layers or chains are hardly coupled or since couplings cancel, and a lone layer or chain of such spins never quite orders. So the Monte Carlo's figure is only an estimate: the temperature at which the order spreads across the finite sample that was simulated, or across one of its layers. Whether and where the real crystal orders would depend on its anisotropy and on quantum fluctuations, which are left out. The Curie–Weiss temperature is −0.17 K.", "The remaining notes are on the crystal's structure and ground state.", "The magnetic order is undecided, since the lowest states are too close to rank with confidence. The spins lie 7.2 Å or more apart and hardly couple, so they would be paramagnetic at all but the lowest temperatures.", "The gap depends on the order: in r²SCAN+U+rVV10 and on the same k-points, another state, with opposed spins and no net moment, has a gap that is 0.07 eV wider."]}, "run_times": {"this_property": ["r²SCAN+U+rVV10 single point, 12 runs (90 atoms, spin-polarised): from 17 s (12 k-points) to 44 s (18 k-points) on 16 vCPUs (AMD EPYC), summing to 5.3 min.", "UppASD, classical Heisenberg Monte Carlo temperature scan with the model's ground state (1 spin and 2 couplings per cell, supercells of some thousands of spins): 35 s on 16 vCPUs (Intel Xeon).", "Together these used 94 vCPU-minutes."]}}